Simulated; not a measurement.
{"formula": "CuAl2O4", "space_group": "Fd-3m", "property": "surface energy and work function", "of": {"face": "(1 1 1)", "terminations": ["half a plane of O, with Cu at 0.64 Å beneath it as cut", "half a plane of O, with 3 Al at 1.03 Å beneath it as cut"]}, "method": {"name": "r²SCAN on a slab", "program": "dft", "known_error": "In our r²SCAN tests on four faces of Fe and Ni, work functions were 0.25 to 1.0 eV too low, and Fe's mean surface energy matched measurement; other magnets' are untested."}, "notes": ["The slab was started in the crystal's magnetic order, and no other was tried at the face.", "The surface stress is rough: in our test on one face of a metal, it went from 0.8 to 1.9 N/m with the mesh and the thickness.", "The moments are sizes, for each element's outermost atoms, however deep those lie. Each is within a sphere whose radius is about 0.4 of its atom's shortest bond, so a change in that bond at the face changes the value by that alone.", "The cut leaves half of one plane on each side, and a face that ends in a whole plane can have very different values.", "The slab's two sides differ, so its energy and stress are their means, and any pair of numbers is in the order of the terminations.", "The slab is bare and stoichiometric. A learned potential (PET-OMat) chose its cut and starting positions, from which r²SCAN relaxed it, with its middle held. A reconstruction may have been missed, and no other thickness was tried.", "The remaining notes are on the crystal's structure and ground state.", "A real form can lie above another if it is made at high pressure or temperature. DFT can also misrank two forms, as r²SCAN puts rutile above anatase, and hcp Co above bcc.", "Without a U, r²SCAN can turn an insulating oxide or halide with moments into a metal.", "r²SCAN can give a metal moments that are too large, or that the real one lacks, and can choose the wrong order."], "caution": "Some of these results are doubtful; see the notes after them.", "structure": {"origin_choice": 2, "cell": {"a": 8.081}, "sites": [["Cu", "8a", 0.125, 0.125, 0.125], ["Al", "16d", 0.5, 0.5, 0.5], ["O", "32e", 0.2643, 0.2643, 0.2643]], "relaxed_in": "r²SCAN", "starting_structure": "a calculated one from the Materials Project", "slab": {"atoms": 84, "thickness_A": 13.7, "surface_cell": {"a": 5.77, "b": 9.99, "gamma": 90.0}}}, "values": {"mean_surface_energy_J_per_m2": 2.11, "work_function_eV": [6.96, 6.65], "mean_tensile_surface_stress_averaged_over_directions_N_per_m": 2.2, "outer_atoms_move_out_from_slab_middle_A": [{"O": {"least": -0.35, "greatest": -0.12}}, {"O": 0.08}], "moment_within_spheres_of_topmost_atoms_μB": [{"Cu": 0.6}, {"Cu": 0.52}], "their_moment_within_spheres_in_the_crystal_μB": [{"Cu": 0.69}, {"Cu": 0.69}]}, "ground_state": {"method": "r²SCAN", "program": "dft", "energy_above_hull_meV_per_atom": 74, "magnetic_order": "antiferromagnetic", "kind_of_order_is_decided_in_this_method": false}, "notes_on_the_results": {"notes": ["Relaxing forms new Cu–O bonds of 1.95 Å in place of severed ones, and doubles the face's cell.", "It moves O atoms by up to 1.2 Å, so the values are of a face that has rearranged, and may no longer end as it was cut.", "The cut breaks 17.4 Al–O (1.90 Å) and 6.9 Cu–O (1.87 to 1.98 Å) bonds per nm², for the two new faces together.", "Another cut of this face gives 2.11 J/m².", "The remaining notes are on the crystal's structure and ground state.", "Another structure of this formula, one from the Materials Project in space group Cm, lies 8 meV per atom below the crystal.", "The magnetic order is undecided, since the lowest states are too close to rank with confidence.", "A distortion to a lower symmetry strains the crystal by up to 1.9% and shifts atoms by up to 0.05 Å, which is averaged out in the structure that is given."]}, "run_times": {"this_property": ["The learned potential PET-OMat, first guess at the structure, which DFT may not use (14 atoms): 12 s on 4 vCPUs (AMD EPYC).", "The learned potential PET-OMat, screening and relaxations of candidate slabs, 4 runs: from 96 s (at most 96 atoms, 1 face) to 11 min (at most 200 atoms, 1 face) on 16 vCPUs, summing to 25 min.", "r²SCAN relaxation in a fixed cell, with its SCF unconverged, 3 runs (spin-polarised, cell with vacuum): from 8.0 min (42 atoms, 49 k-points) to 23 min (84 atoms, 28 k-points) on 16 vCPUs, summing to 49 min.", "r²SCAN relaxation in a fixed cell, 3 runs (spin-polarised, cell with vacuum): from 41 min (42 atoms, 49 k-points, 11 steps) to 3.8 h (84 atoms, 28 k-points, 8 steps) on 32 vCPUs (AMD EPYC), summing to 5.2 h.", "r²SCAN relaxation in a fixed cell, 3 runs (spin-polarised, cell with vacuum): from 12 min (42 atoms, 49 k-points, 7 steps) to 85 min (84 atoms, 25 k-points, 12 steps) on 16 vCPUs, summing to 2.6 h.", "r²SCAN single point, 11 runs (spin-polarised): from 84 s (14 atoms, 1,500 k-points) to 68 min (84 atoms, 60 k-points, cell with vacuum) on 16 vCPUs, summing to 2.5 h.", "r²SCAN single point (84 atoms, 49 k-points, spin-polarised, cell with vacuum): 85 min on 32 vCPUs (AMD EPYC).", "r²SCAN single point, with its SCF unconverged, 2 runs (84 atoms, spin-polarised, cell with vacuum): 1.7 h (49 k-points) and 2.7 h (60 k-points) on 16 vCPUs.", "r²SCAN single point, out of memory (84 atoms, 60 k-points, spin-polarised, cell with vacuum): 14 s on 32 vCPUs (AMD EPYC).", "Together these used 384 vCPU-hours.", "These runs were for 6 cuts of its faces together."]}}